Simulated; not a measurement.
{"fragment": "Ru(cyclo[CCHCHCHCH])Cp", "formula": "RuC10H9", "abbreviations": {"Cp": "cyclopentadienyl, C5H5"}, "face": "CsCl-type RuSi(110)", "about": "Part of a network of reactions for the thermal atomic layer deposition of RuSi on itself. The slab was cut from the crystal at rev-vdW-DF2's lattice (a = 2.931 Å), and is 6.3 Å thick, with its lowest 50% of atoms held and Ru and Si outermost. In rev-vdW-DF2 it had the lowest surface energy of 8 endings of 5 low-index faces that aren't polar, each in its smallest cell, at chemical potentials midway between those of the film's equilibria with its two neighbouring solids. In rev-vdW-DF2's tests of this slab with Cl, CO and an adatom, a finer k-mesh than the energies' moved an energy of adsorption by up to 0.03 eV (1.5%), a wider cell (where the site was the same) by 0.02 eV (1.1%), and more held layers by 0.04 eV (2.2%), where the percentages are of those energies' mean size. The film is taken to be this form of the crystal, though it may grow in another, or be amorphous.", "method": "Plane-wave PAW DFT. rev-vdW-DF2 made the structures and vibrations, from starts that learned potentials proposed, and r²SCAN+rVV10, optB88-vdW and RPBE are single points on those structures. optB88-vdW is close kin to rev-vdW-DF2, so their agreement shows little, and RPBE has no dispersion, so it binds large fragments too weakly. A star marks what is adsorbed. Each fragment is alone in its cell on a clean face, where a film that grows is crowded and rough. Energies are electronic, with no zero-point energy unless they say so. The slab is Ru56Si56, with its lowest 56 atoms held, in a cell of 1.70 nm² by 25 Å, with a dipole correction. Its k-mesh is 2×2 shifted for structures and 3×3 for energies, which are extrapolated from a Gaussian smearing of 0.2 eV. Each energy had a search for lower electronic states. rev-vdW-DF2's also tested for a magnet, and the other methods have spin only where it found one. Free molecules and solids were relaxed in rev-vdW-DF2 too, in cells and meshes of their own, and each method has one cutoff for them and the slab. Atoms count as bonded within 1.22 times the sum of their covalent radii plus 0.1 Å, and hollows of different stacking aren't told apart. Wavenumbers are with the slab held still, so by the reduced mass the stretch of a bond to one of its atoms is too low, by up to about half where that atom is much the lighter.", "search": "The learned potential PET-MAD relaxed 112 starts, which were made by docking it at random sites. It then tried 96 changes to the lowest. Another learned potential relaxed 144 more starts. DFT relaxed 4 of the proposed structures.", "known_errors": ["Against 9 binding energies of H, O and small molecules on Ru, Rh and Ir, derived from measurements, the mean absolute error was 0.33 eV (29% of the mean size) in rev-vdW-DF2, 0.49 (43%) in r²SCAN+rVV10, 0.33 (29%) in optB88-vdW and 0.29 (25%) in RPBE. In rev-vdW-DF2, all of them were too strong. RPBE's error is mostly that of NH₃ and two alkanes, which it binds too weakly or not at all. In rev-vdW-DF2, 7 differences between them of over 0.2 eV (0.61 on average) were 25% off, and 100% had the right sign. So rev-vdW-DF2 missed our pass mark (0.2 eV and 25%, with differences under 50% off and 85% right in sign). Trends between faces are barely tested. No measured case had a halogen, a precursor or a large ligand, or was on Mo or a compound.", "In all 26 whole reactions that were checked against tabulated enthalpies (of metal halides, carbonyls and RuO₄), all four methods put the way from the gaseous precursor to the film too far uphill, by a mean 1.6 to 1.9 eV a molecule (47% to 57% of the mean size). Their spread doesn't show this error, and how it's shared among the steps is unknown.", "A random 75 early fragments were searched again, about three times as hard and from another seed. In rev-vdW-DF2 that found a state over 0.1 eV lower (3% of a mean formation energy) in 6 of them, by at most 0.8 eV. The larger ones among them had had about 50 to 65 starts on PET-MAD, where later ones have 112."], "first_starts_that_became_something_else_on_PET-MAD": {"Ru([CH]1[CH][CH][C]([CH]2[CH][CH][CH][CH]2)[CH]1)*": 2}, "formation_energy_eV": {"reaction": "Ru(solid) + 10 CH4(g) → Ru(cyclo[CCHCHCHCH])(Cp)* + 15.5 H2(g)", "rev-vdW-DF2": 10.62, "r²SCAN+rVV10": 11.93, "optB88-vdW": 10.62, "RPBE": 13.56, "range": "2.94 eV, 25% of their mean size (1.31 eV without RPBE)", "signs": "agree"}, "in_rev-vdW-DF2": {"bonded": "Ru to 2 Ru and 2 Si; C to 1 Ru (×2)", "bonds_to_the_slab_Å": {"Ru1–Si(s)": [2.38, 2.42], "Ru1–Ru(s)": [2.83, 2.91], "C12–Ru(s)": [2.17], "C19–Ru(s)": [2.27]}, "own_bonds_Å": {"Ru1–C2": 2.27, "Ru1–C4": 2.23, "C2–C4": 1.44, "Ru1–C6": 2.25, "C4–C6": 1.43, "Ru1–C8": 2.27, "C6–C8": 1.43, "Ru1–C10": 2.28, "C2–C10": 1.43, "C8–C10": 1.43, "Ru1–C12": 2.07, "C12–C13": 1.44, "C13–C15": 1.42, "C15–C17": 1.39, "C12–C19": 1.49, "C17–C19": 1.44}, "bader_charge_e": -0.42, "bader_charges_e": {"Ru1": 0.16, "C2": -0.09, "C4": -0.08, "C6": -0.1, "C8": -0.1, "C10": -0.09, "C12": -0.28, "C13": -0.08, "C15": -0.06, "C17": -0.06, "C19": -0.15}, "work_function_eV": {"clean": 5.13, "with_it": 4.42}, "d_band_centre_of_the_bonded_atoms_when_clean_eV": -1.32, "largest_move_of_a_slab_atom_Å": 0.16, "wavenumbers_cm-1": "58 65 77 85 108 120 143 162 229 243 284 307 337 356 379 563 570 578 632 717 754 778 788 800 803 804 812 816 826 881 883 904 983 984 995 1015 1041 1043 1054 1083 1099 1136 1232 1242 1282 1335 1338 1368 1397 1405 1419 3041 3103 3114 3119 3128 3137 3145 3153 3158", "poses_and_their_eV_above_it_on_the_structures_mesh": [["Ru to 2 Ru and 2 Si; C to 1 Ru (×2)", 0.0], ["Ru to 2 Ru and 2 Si; C to 1 Ru (×4); C to 1 Si", 0.11]], "structure_Å": "Ru1 0.00 0.00 1.84; C2 -0.84 -0.83 3.77; H3 -0.90 -1.89 4.00; C4 0.27 0.04 4.05; H5 1.20 -0.25 4.53; C6 -0.07 1.36 3.63; H7 0.55 2.25 3.72; C8 -1.39 1.31 3.07; H9 -1.95 2.15 2.68; C10 -1.86 -0.04 3.16; H11 -2.83 -0.40 2.82; C12 1.81 -0.99 1.98; C13 2.02 -2.30 2.54; H14 1.25 -3.05 2.68; C15 3.37 -2.42 2.97; H16 3.82 -3.32 3.39; C17 4.02 -1.21 2.75; H18 5.05 -0.98 3.02; C19 3.12 -0.28 2.10; H20 3.14 0.78 2.38; Si(s) 1.28 1.01 0.06; Si(s) -1.24 -0.87 0.01; Ru(s) -1.16 1.74 -0.19; Ru(s) 1.33 -1.67 -0.03; Ru(s) 3.67 0.00 -0.09"}, "run_times": ["a search for a fragment's poses with the learned potential PET-MAD (132 atoms): 1,309 s on 16 vCPUs (Intel Xeon).", "relaxations with a learned potential, and not DFT (132 atoms): 24 s on one shared H100.", "rev-vdW-DF2 relaxation of a slab, 5 runs (112 to 132 atoms): 51 to 2,123 s each on 16 vCPUs (AMD EPYC, Intel Xeon).", "rev-vdW-DF2 single point on a slab, with a search for lower electronic states, 3 runs (112 to 132 atoms): 32 to 483 s each on 16 vCPUs (AMD EPYC).", "r²SCAN+rVV10 single point on a slab, with a search for lower electronic states, 2 runs (112 to 132 atoms): 232 to 370 s each on 16 vCPUs (AMD EPYC, Intel Xeon).", "optB88-vdW single point on a slab, with a search for lower electronic states, 2 runs (112 to 132 atoms): 64 to 262 s each on 16 vCPUs (AMD EPYC, Intel Xeon).", "RPBE single point on a slab, with a search for lower electronic states, 2 runs (112 to 132 atoms): 51 to 58 s each on 16 vCPUs (AMD EPYC).", "rev-vdW-DF2 force constants of an adsorbate by finite differences in the DFT code, 4 runs (132 atoms): 1,167 to 3,940 s each on 16 vCPUs (AMD EPYC, Intel Xeon)."]}